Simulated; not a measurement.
{"material": "amorphous Si₆₂Al₃₁B₇ oxide", "nominal_atomic_percent": {"Al": 11.03, "B": 2.49, "O": 64.41, "Si": 22.06}, "how_its_cells_were_made": "The learned potential PET-MAD-S 1.6 cooled 6 melts of about 101 atoms (starting temperature 3900 to 4500 K) at 110 to 120 K/ps, with its pressure corrected to DFT's, to 45% of their starting temperature, and then to 300 K in a few ps. VASP, in r²SCAN+rVV10 without spin, then relaxed each glass's atoms and volume at 0 K. Springs kept the hot anions from pairing. So fast a quench leaves more disorder than a real glass has, and the composition may really crystallise or unmix.", "cell": "Number 4 of 6. One cell's values scatter about the glass's.", "atoms_in_the_cell": {"Al": 10, "B": 2, "O": 62, "Si": 22}, "structure": {"method": "A learned potential's quench, last relaxed in r²SCAN+rVV10 by our DFT code.", "cubic_cell_side_angstrom": 11.278, "positions_angstrom": {"Al": [[2.02, 0.77, 9.58], [6.12, 11.0, 10.78], [7.82, 0.7, 9.04], [0.14, 0.53, 0.58], [4.72, 9.24, 0.98], [7.44, 4.56, 6.04], [7.48, 8.81, 10.29], [3.46, 1.13, 3.67], [0.42, 1.41, 3.68], [8.6, 4.02, 8.45]], "B": [[9.4, 7.3, 0.38], [3.88, 1.15, 6.28]], "O": [[5.74, 4.75, 5.98], [1.47, 8.02, 10.2], [0.19, 7.44, 3.73], [7.64, 4.32, 9.83], [10.34, 7.44, 1.37], [2.84, 7.43, 3.79], [1.48, 2.25, 7.0], [3.82, 6.6, 6.52], [0.61, 11.18, 6.38], [5.56, 11.17, 1.16], [1.3, 6.78, 5.97], [7.58, 4.59, 2.04], [10.08, 3.68, 11.23], [5.32, 3.47, 8.91], [1.7, 9.19, 5.18], [2.43, 4.48, 6.21], [2.13, 6.09, 8.44], [7.69, 2.45, 0.43], [1.59, 1.46, 11.16], [4.96, 8.14, 2.25], [3.2, 1.71, 2.11], [2.98, 6.05, 11.05], [7.62, 0.57, 2.69], [8.8, 2.11, 9.4], [5.98, 0.98, 9.49], [8.02, 3.12, 6.99], [6.24, 7.23, 6.71], [1.04, 2.85, 4.46], [0.64, 1.69, 1.97], [10.2, 0.57, 3.73], [8.42, 8.21, 0.28], [5.69, 4.28, 0.15], [5.26, 6.63, 4.28], [7.93, 5.52, 7.5], [5.84, 6.02, 9.14], [4.83, 1.53, 7.14], [7.61, 7.96, 8.81], [0.61, 10.19, 0.3], [2.45, 10.4, 9.67], [8.32, 4.69, 4.6], [3.4, 1.73, 9.28], [10.18, 1.77, 6.71], [10.2, 4.55, 8.77], [5.05, 0.48, 3.66], [3.06, 9.32, 0.68], [7.74, 10.62, 10.14], [5.87, 2.47, 2.13], [1.24, 6.0, 1.87], [9.84, 1.05, 0.27], [2.26, 3.83, 0.99], [9.2, 2.8, 2.96], [10.12, 5.27, 2.79], [0.63, 5.48, 10.47], [9.45, 6.24, 10.78], [1.87, 0.3, 4.08], [8.1, 1.55, 4.98], [3.84, 5.68, 2.21], [7.95, 0.47, 7.37], [0.42, 0.89, 8.85], [3.29, 11.2, 6.2], [3.42, 2.12, 5.28], [5.77, 9.26, 10.82]], "Si": [[5.24, 6.27, 5.85], [1.86, 10.71, 5.5], [6.93, 6.72, 8.09], [11.1, 6.52, 2.43], [2.39, 5.98, 6.85], [2.01, 3.04, 5.71], [8.79, 1.33, 3.53], [1.81, 6.46, 9.99], [10.39, 5.01, 10.29], [2.59, 5.4, 1.21], [6.04, 0.87, 2.44], [6.08, 4.57, 9.86], [9.15, 2.38, 11.01], [4.84, 1.96, 8.73], [8.8, 4.39, 3.12], [1.88, 9.47, 10.86], [6.7, 3.51, 1.19], [4.24, 7.0, 3.1], [2.01, 2.28, 1.23], [0.27, 1.2, 7.31], [8.57, 1.64, 6.5], [1.5, 7.68, 4.64]]}}, "density": {"method": "The volume that VASP's r²SCAN+rVV10 gave after the learned potential's quench.", "known_error": "It was 4% from the measured density (root mean square) in 45 oxide glasses and dense films.", "g_per_cm3": 2.2}, "thermal_conductivity": {"method": "Calculated by the harmonic theory of Allen and Feldman, in r²SCAN+rVV10 without spin, by our plane-wave PAW DFT code. That relaxed the cell's atoms again at its volume, to 0.003 eV/Å, and found its force constants by perturbation theory, at 500 eV and Γ. They were interpolated to 4×4×4 wavevectors, with the long-ranged forces of the Born charges. A mode's diffusivity sums its couplings to the others by the heat flux, and we gave that sum's delta function a Gaussian's standard deviation of 1.6 meV, which is four spacings of the lower half of the modes. The modes have Bose–Einstein statistics, and the structure is frozen at every temperature. Anharmonicity, the long free paths of sound waves, any electrons' heat and a film's interfaces are left out.", "known_error": "It usually reads low, and it failed its check on films. For about 55 bulk oxide glasses at room temperature, it gave a median 0.8 of the measured value, and 0.65 to 1.1 for eight in ten. About a quarter of those were measured as diffusivities, which we multiplied by our own heat capacities. For 19 oxide and nitride films the median was 0.8 too, but that range was 0.5 to 1.6, and it predicted the changes between one laboratory's films no better than assuming none. In–Zn and In–Ga–Zn oxides read 0.45 to 0.75, and no oxide of Hf or Zr could be checked. Other temperatures are nearly unchecked, and the cold values can be much lower still, as Si₃N₄'s was at 100 K.", "at_300_k_w_per_m_k": 0.87, "along_x_y_and_z_at_300_k_w_per_m_k": [0.788, 0.851, 0.971], "by_temperature_w_per_m_k": {"100 K": 0.439, "150 K": 0.605, "200 K": 0.721, "250 K": 0.806, "300 K": 0.87, "400 K": 0.958, "500 K": 1.01, "600 K": 1.05}}, "dielectric_response": {"method": "Perturbation theory in r²SCAN+rVV10 by our DFT code, on a shifted 2×2×2 mesh, with the ions' part from the harmonic modes at Γ. One soft mode can dominate that part in a cell.", "known_error": "These weren't themselves checked against measurements. In 356 oxide cells both constants were a median 2% above those of a method in VASP, whose static constant erred by about 25% against measured oxides. That one was 1.6 to 1.8 times too high for five of nine films with much La or Zr, and only 0.4 to 0.6 of the four highest measured constants, those of Nb₂O₅, SrTa₂O₆, LaLuO₃ and a bismuth borate.", "electronic_dielectric_constant": 2.16, "static_dielectric_constant": 4.19, "mean_born_charges_e": {"Al": 2.56, "B": 2.23, "O": -1.61, "Si": 3.16}}, "run_times": ["r²SCAN+rVV10 relaxation, perturbation theory with a field and Allen–Feldman sums in our DFT code (96 atoms): 370 s on 16 vCPUs (AMD EPYC)."]}